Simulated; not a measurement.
{"formula": "Li4Sc3US8", "space_group": "R-3m", "property": "Bader charges", "method": {"name": "r²SCAN, with Bader's analysis of the density", "program": "our DFT code", "known_error": "In our tests on over 100 crystals, our DFT code's and VASP's mean charges of an element differed by 0.01 e in the median, and by about 0.3 e at most, in perchlorates, where our DFT code's match a calculation with all the electrons."}, "notes": ["A Bader charge is not an oxidation state: in a salt it's usually smaller, and in an alloy it also counts how the atoms share the space.", "Our own script averages the atoms' charges, and gives any maximum of the density on a bond between two like atoms of a non-metal or metalloid to those atoms.", "Electrons between the atoms, as in an electride, count as an atom's unless the density has a maximum there.", "The values leave out spin–orbit coupling.", "The remaining notes are on the crystal's structure and ground state.", "A partly filled 5f shell has several states in r²SCAN, and a calculation can end in one that is up to 0.1 eV per atom above the lowest, with another gap and another ranking of the magnetic orders.", "The ground state's moments on uranium are the spins alone, without the orbital moments that spin–orbit coupling brings. The real moments on uranium, and their order, may be quite different, or they may vanish.", "r²SCAN puts the filled 5f levels of uranium too high and the empty ones too low, which can close a gap, and then makes its magnetic order unreliable.", "r²SCAN can give a metal moments that are too large, or that the real one lacks, and can choose the wrong order."], "caution": "The crystal's structure or ground state is in some doubt; see the notes after the results.", "structure": {"cell": {"a": 7.531, "c": 18.35}, "sites": [["Li", "3a", 0, 0, 0], ["Li", "9e", 0.5, 0, 0], ["Sc", "9d", 0.5, 0, 0.5], ["U", "3b", 0, 0, 0.5], ["S", "6c", 0, 0, 0.2459], ["S", "18h", 0.1598, 0.8402, 0.0846]], "relaxed_in": "r²SCAN", "starting_structure": "a calculated one from the Alexandria database"}, "values": {"mean_charges_e": {"Li": 0.91, "Sc": 1.85, "U": 1.98, "S": -1.39}, "mean_basin_volumes_Å3": {"Li": 3.8, "Sc": 10.3, "U": 19.4, "S": 29.4}}, "ground_state": {"method": "r²SCAN", "program": "our DFT code", "energy_above_hull_meV_per_atom": 31, "magnetic_order": "ferromagnetic", "kind_of_order_is_decided_in_this_method": false}, "notes_on_the_results": {"notes": ["The remaining notes are on the crystal's structure and ground state.", "The magnetic order is undecided, since the lowest states are too close to rank with confidence."]}, "run_times": {"this_property": ["Our DFT code, r²SCAN single point with Bader charges (16 atoms, 784 k-points, spin-polarised): 50 s on 16 vCPUs (Intel Xeon)."]}}